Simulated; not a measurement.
{"formula": "C8H12BGaIN4S2", "space_group": "C2/m", "property": "relaxed structure and formation energy", "method": {"name": "r²SCAN+rVV10", "program": "dft", "known_error": "On molecular and organic crystals with hydrogen in our tests, none with a Hubbard U, it put 14 formation energies 0.1 eV per atom below their measured enthalpies, and made volumes 5% too small, on average. Its competing phases and elements may have used any of our builds. Put on one zero, their energies agreed within 0.13 meV per atom in nine of ten, but about one magnetic run in fifty ended in another state."}, "notes": ["The values with spin–orbit coupling rest on a further run, with no atom moved. All the others leave it out.", "The hull is built from a list of measured and predicted phases of these elements, in the same method. Most of those were relaxed by a learned potential and then loosely by DFT, which in a few left the potential's cell as it was.", "The formation energy leaves out zero-point energy, which matters with so much hydrogen.", "The cohesive energy is relative to free atoms, and not to free molecules.", "An organic compound can lie far above the hull and still keep, since its bonds change only over high barriers.", "The groups are judged by their atoms' distances, and leave out bonds to metals.", "A label such as C1 counts that element's sites, in the structure's order.", "Our list of phases has no other structure of this formula, so none was compared.", "In a crystal of molecules, the gap in r²SCAN+rVV10 was typically 35 to 45% narrower than by G₀W₀ in our tests."], "structure": {"cell": {"a": 12.106, "b": 11.786, "c": 11.048, "beta": 121.26}, "sites": [["Ga", "4i", 0.115, 0, 0.0488], ["B", "4i", 0.278, 0, 0.4619], ["C", "8j", 0.0148, 0.3372, 0.1671], ["C", "8j", 0.0543, 0.2418, 0.388], ["C", "8j", 0.1248, 0.1511, 0.4658], ["C", "8j", 0.1579, 0.1701, 0.2887], ["N", "8j", 0.0757, 0.2526, 0.2785], ["N", "8j", 0.1891, 0.1071, 0.404], ["H", "4i", 0.3263, 0, 0.5892], ["H", "4i", 0.3549, 0, 0.424], ["H", "8j", -0.0093, 0.2997, 0.3979], ["H", "8j", -0.032, 0.3988, 0.1991], ["H", "8j", 0.0876, 0.379, 0.1528], ["H", "8j", 0.0574, 0.2969, 0.9316], ["H", "8j", 0.1354, 0.1147, 0.5608], ["S", "8j", 0.2191, 0.1613, 0.1783], ["I", "4i", 0.1888, 0, 0.8652]], "relaxed_in": "r²SCAN+rVV10", "before_relaxation": {"source": "a measured one from the Crystallography Open Database", "space_group": "C2/m", "cell": {"a": 12.149, "b": 11.964, "c": 11.163, "beta": 121.21}, "sites": [["Ga", "4i", 0.115, 0, 0.0494], ["B", "4i", 0.2797, 0, 0.4594], ["C", "8j", 0.0172, 0.3349, 0.1685], ["C", "8j", 0.0567, 0.2383, 0.387], ["C", "8j", 0.1252, 0.1493, 0.463], ["C", "8j", 0.1582, 0.1684, 0.2883], ["N", "8j", 0.0776, 0.2494, 0.2786], ["N", "8j", 0.1887, 0.106, 0.4014], ["H", "4i", 0.314, 0, 0.572], ["H", "4i", 0.355, 0, 0.433], ["H", "8j", 0.0037, 0.2847, 0.4053], ["H", "8j", 0.0408, 0.4094, 0.2111], ["H", "8j", 0.0472, 0.3261, 0.1027], ["H", "8j", 0.0765, 0.3263, 0.8818], ["H", "8j", 0.129, 0.1215, 0.5447], ["S", "8j", 0.2193, 0.1587, 0.178], ["I", "4i", 0.1892, 0, 0.8697]]}}, "values": {"formation_energy_eV_per_atom": -0.157, "energy_above_hull_meV_per_atom": 263, "cohesive_energy_eV_per_atom": 4.5, "band_gap_eV": 2.74, "gap_is_direct": false, "least_direct_gap_eV": 2.88, "density_g_per_cm3": 2.15, "volume_Å3_per_atom": 11.62, "magnetic_order": "none", "formation_energy_with_spin_orbit_eV_per_atom": -0.156, "band_gap_with_spin_orbit_eV": 2.73, "least_direct_gap_with_spin_orbit_eV": 2.85, "covalent_groups_of_non_metals_per_formula_unit": {"C8H12BN4S2": 1}, "dimensions_of_bonding": 0, "is_polar": false, "nearest_neighbours_Å": {"C–H": 1.08, "B–H": 1.2, "C–N": 1.35, "C–S": 1.73, "Ga–S": 2.32, "Ga–I": 2.61}, "neighbours": {"Ga": "2 S at 2.32 Å, 1 Ga at 2.41 Å and 1 I at 2.61 Å [GaS₂I, with angles of 101 and 110°]", "B": "2 H at 1.20 and 1.21 Å (114° apart) and 2 N at 1.56 Å (N–B–N 108°)", "C1": "3 H at 1.09 Å and 1 N at 1.45 Å", "C2 and C3": "1 H at 1.08 Å, 1 C at 1.36 Å and 1 N at 1.37 to 1.38 Å (C–C–N 107 to 108°)", "C4": "2 N at 1.35 Å (108° apart) and 1 S at 1.73 Å", "N1": "3 C (1 at 1.35, 1 at 1.37 and 1 at 1.45 Å)", "N2": "2 C at 1.35 and 1.38 Å (108° apart) and 1 B at 1.56 Å", "H1 and H2": "1 B at 1.20 to 1.21 Å", "H3, H4, H5, H6 and H7": "1 C at 1.08 to 1.09 Å", "S": "1 C at 1.73 Å and 1 Ga at 2.32 Å (C–S–Ga 101°)", "I": "1 Ga at 2.61 Å"}, "lowest_mixture_of_other_formulas": [{"formula": "C", "share_of_atoms": 0.267}, {"formula": "Ga2(NH3)2S3", "space_group": "R3c", "share_of_atoms": 0.224, "formation_energy_eV_per_atom": -0.61, "structure_is_from": "OQMD"}, {"formula": "NH4I", "space_group": "P4/nmm", "share_of_atoms": 0.207, "formation_energy_eV_per_atom": -0.499, "structure_is_from": "the Materials Project"}, {"formula": "(NH4)2S", "space_group": "Fm-3m", "share_of_atoms": 0.19, "formation_energy_eV_per_atom": -0.377, "structure_is_from": "OQMD"}, {"formula": "BN", "space_group": "P6_3/mmc", "share_of_atoms": 0.069, "formation_energy_eV_per_atom": -1.409, "structure_is_from": "the Materials Project"}, {"formula": "CH4", "space_group": "I-43m", "share_of_atoms": 0.043, "formation_energy_eV_per_atom": -0.258, "structure_is_from": "the Materials Project"}], "energy_above_that_mixture_meV_per_atom": 263}, "measured": ["Measured at 125 K: a = 12.149 Å, b = 11.964 Å, c = 11.163 Å and β = 121.21° (Yurkerwich et al., Dalton transactions, 2010; COD 7026484). The relaxed volume is 2.9% smaller. In the measured cell, the relaxed fractional coordinates put every atom but H within 0.06 Å of its measured place, and every H within 0.84 Å. A measured place of H is often rough, above all where it was found with X-rays, which hardly see H and put it too near the atom that it is bonded to."], "notes_on_the_results": {"notes": ["DFT reaches this structure both by itself and after a learned potential has taken the relaxation's first steps. No distortion of lower symmetry was looked for, except any that an order of spins or orbitals brings, so the crystal may be unstable against one.", "The strongest bonds, judged by their lengths, form separate Ga₂B₂C₁₆N₈H₂₄S₄I₂ groups, and the shortest contact between those is H–H at 2.15 Å. Between atoms other than H it is C–N at 3.27 Å.", "The formation energy is relative to α-Ga, α-rhombohedral B, graphite, N₂ molecules, H₂ molecules, orthorhombic S₈ and solid I₂.", "No moments survive from a start with parallel spins.", "The band gap is indirect, from the zone-boundary point k = (0.5, 0.5, −0.5) to the zone-boundary point k = (0, 1, 0). The least direct gap lies at the zone-boundary point k = (0, 1, 0). Here k is in the reciprocal axes of the conventional cell."]}, "run_times": {"relaxation_and_ground_state": ["The learned potential PET-MAD, first guess at the structure, which DFT may not use (58 atoms): 37 s on 4 vCPUs (AMD EPYC).", "r²SCAN+rVV10 single point, 3 runs (58 atoms): from 7 s (12 k-points) to 19 s (18 k-points, spin-polarised) on 16 vCPUs, summing to 41 s.", "r²SCAN+rVV10 relaxation, 3 runs (58 atoms): from 21 s (60 k-points, 2 steps) to 36 s (18 k-points, 11 steps) on 16 vCPUs, summing to 80 s.", "r²SCAN+rVV10 single point with band energies, 2 runs (58 atoms, 18 k-points): 18 s (bands at 43 k-points) and 23 s (bands at 59 k-points) on 16 vCPUs (AMD EPYC).", "r²SCAN+rVV10+SOC single point with band energies (58 atoms, 12 k-points, bands at 11 k-points): 24 s on 16 vCPUs (AMD EPYC).", "Together these used 52 vCPU-minutes."]}}